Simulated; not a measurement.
{"formula": "V2FeGa", "space_group": "F-43m", "property": "optical response and colour of a metal", "method": {"name": "r²SCAN", "program": "dft", "known_error": "In our tests on 21 metals, its reflectance near 633 nm missed the measured one by 4 percentage points in the median, but by 19 to 28 in copper, TiN and AuAl₂, and in an earlier test by 38 in VN."}, "notes": ["The spectrum is that of independent particles, without local fields or spin–orbit coupling. The free electrons' damping isn't calculated, but taken as 0.1 eV. The transitions between bands are smeared by 0.1 eV, and their lifetimes, which would smooth peaks and dips, are left out.", "A reflectance is a flat surface's at normal incidence, and the colour is that of its mirror reflection in daylight. They and ε are means over polarisations. The film is free-standing and has that mean ε, and the sunlight is AM1.5G. The sphere is far smaller than the wavelength, and a value for a range is a mean over photon energy. The dip is the lowest clear local minimum from 390 to 750 nm, and its place is only rough.", "These are the figures of the magnetic order that is given, and can change much with that order. The plasma energy and colour can be far off if the moments are false.", "The lowest plasmon is taken as the first energy at which ε₁ rises through zero with an ε₂ under 2, or under 5 if that zero is sharp. The strongest peak of energy loss can lie far higher. Over 8 eV ε₁ often grazes zero, so the plasmon can be many eV wide, and another zero could have counted. Its energy hasn't been tested against measurement.", "The remaining notes are on the crystal's structure and ground state.", "r²SCAN puts the magnetic metals Cr, Fe and Co too low in energy beside many of their compounds, so one that has been made can seem unstable, most of all where that element is among its competing phases.", "r²SCAN can give a metal moments that are too large, or that the real one lacks, and can choose the wrong order.", "r²SCAN's large moments on V made several metals' volumes over 5% too large in our tests."], "structure": {"cell": {"a": 5.922}, "sites": [["V", "4a", 0, 0, 0], ["V", "4c", 0.25, 0.25, 0.25], ["Fe", "4b", 0.5, 0.5, 0.5], ["Ga", "4d", 0.75, 0.75, 0.75]], "relaxed_in": "r²SCAN", "starting_structure": "a calculated one from the Open Quantum Materials Database"}, "values": {"unscreened_plasma_energy_of_free_electrons_eV": 1.51, "lowest_plasmon_eV": 16.64, "interband_onset_eV": null, "reflectance_percent": {"450 nm": 50, "550 nm": 53, "633 nm": 56, "650 nm": 56}, "permittivity_at_633_nm": {"ε1": 6.9, "ε2": 28}, "dip_in_reflectance": {"wavelength_nm": 460, "reflectance_percent": 50}, "interband_ε2": {"0.5 eV": 38, "0.75 eV": 25, "1 eV": 27, "1.25 eV": 39, "1.5 eV": 34, "2 eV": 26, "3 eV": 28, "5 eV": 8.3}, "colour_CIELAB": {"L*": 78, "a*": 1, "b*": 2, "C*": 2}, "sunlight_absorbed_by_an_opaque_piece_percent": 44, "daylight_through_a_10_nm_film_percent": 18, "absorption_of_a_small_sphere_in_water_um2_per_um3": {"400 to 700 nm": 9.1, "700 to 1350 nm": 2.9}, "mean_interband_ε2_from_800_to_2500_nm": 32}, "ground_state": {"method": "r²SCAN", "program": "dft", "energy_above_hull_meV_per_atom": 41, "magnetic_order": "ferrimagnetic"}, "notes_on_the_results": {"notes": ["The mean ε₁ first rises through zero at 0.14 eV, but with an ε₂ of 74 that is too damped to count as a plasmon. The lowest zero that is sharp, or has little loss, is the plasmon at 16.64 eV.", "Up to 8 eV, the mean ε₂ of the transitions between bands has local peaks of 40 at 1.3 eV and 29 at 3.1 eV. It is already over 1 at 0.3 eV, the lowest energy that is looked at, so no onset is given. A clear window, in which it stays under 1 just above the plasmon, is looked for only where the plasmon lies under 5 eV.", "The absorption of a small sphere of it in water has no strong, clear peak between 0.5 and 5 eV, but rises to 64 μm² per μm³ by 5 eV. The sphere's plasmon needs ε₁ near −3.5 and a small ε₂."]}, "run_times": {"this_property": ["r²SCAN single point with independent-particle optics (4 atoms, 16×16×16 k-mesh, 62 bands, k·p interpolation between the k-points, spin-polarised): 73 s on 4 vCPUs (Intel Xeon)."]}}